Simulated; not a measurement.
{"subject": "Diffusion of one Ta adatom on Os(0001)", "series": ["Adatoms on Os(0001), in which the adatom changes", "Ta adatoms on metals' close-packed faces, in which the substrate's metal changes"], "substrate": "The cell has Os₆₄ and one adatom, in 10.92 × 10.92 Å at 60°, and is 22.0 Å high. It was cut from the hcp crystal (a = 2.731 Å in r²SCAN+rVV10, and r²SCAN+rVV10's c/a of 1.578), with close-packed rows along x, and its lowest 32 atoms are held. The clean slab was relaxed in each semilocal method, also from one random shake, which found nothing lower by over 0.02 eV. No other reconstruction was tried, whatever the real face does.", "method": {"r²SCAN+rVV10": "Plane-wave PAW in the DFT code, with a cutoff of 570 eV (the middle of a smooth one), 3 × 3 k-points centred on Γ, Gaussian smearing of 0.15 eV extrapolated to zero, and a dipole correction. Sites and saddles were run without spin, unless a test of each found a lower magnetic state. Each site and saddle is converged to 0.03 eV/Å on DFT's own forces, and each saddle's DFT curvature along its path is negative or nearly zero, unless a doubt says otherwise. Forces had an SCF tolerance of 1e-6 eV an atom, which is looser than the default. Each energy had the default, and the program's search for lower electronic states.", "PBEsol": "Converged in the same way at its own lattice constant (-0.1%), with a cutoff of 420 eV. Its points began at r²SCAN+rVV10's, and it had no search of its own for other sites or paths.", "RPBE": "Converged in the same way at its own lattice constant (+1.2%), with a cutoff of 420 eV. Its points began at r²SCAN+rVV10's, and it had no search of its own for other sites or paths.", "search": "The learned potential PET-MAD-S v1.6.0 and then PET-OMat-S v1.0.0, corrected to this case's 11 r²SCAN+rVV10 points, proposed the structures. From 6 unlike places it found 2 sites and traced 2 paths between sites, and 1 exchange with one surface atom, of which DFT followed the lowest if it came within about 0.6 eV of the hops. Every energy here is DFT's, but which sites a saddle joins, and the stability of each point in other directions, rest on that corrected potential. An exchange that DFT didn't follow can still end far below the adatom's lowest site.", "left_out": "The energies have no zero-point or thermal part, and no spin–orbit coupling. The cell is neutral, and the surface has no defects but those named."}, "known_errors": ["Against 87 measured barriers on flat faces, mostly of metals, r²SCAN+rVV10's median error is 26% (0.08 eV), more often too high than too low, which misses our mark of 20%. Between cases that share an adatom or a substrate and differ by over 0.1 eV, it has the right order in 169 of 186 pairs, with a mean error of 47% of the mean difference. The measurements have errors too, and those of different laboratories sometimes differ severalfold. On the 67 that all three have, the median errors are 25% in r²SCAN+rVV10, 26% in PBEsol and 19% in RPBE.", "Against 26 measured adsorption energies of metal atoms, nearly all on metals, r²SCAN+rVV10's median error is 26% (0.53 eV; always guessing the measured median gives 15%), and it binds too strongly in 21. That misses our mark of 10%.", "A harder search from other starts, begun on another potential, was made for 24 random cases of this sort. It changed none of 31 barriers by over 0.03 eV, and 2 more had a value in only one of the searches. Rearranged structures are only met by chance, and it met one over 0.1 eV below the usual search's lowest in 1 of those cases. In one its lowest site was 1.6 eV (20%) higher.", "In 15 random cases on flat metals, two more layers with a finer k-mesh and more vacuum changed barriers by a mean of 0.01 eV (2% of their mean size) and at most 0.03 eV, and adsorption energies by a mean of 0.04 eV (1% or less of their mean size) and at most 0.14 eV. In 1 case the larger cell gave no barrier. In one more the two cells' lowest sites were unlike structures, 2.8 eV apart.", "In 11 random cases on flat metals, a wider cell changed barriers by a mean of 0.01 eV (3% of their mean size) and at most 0.07 eV, and adsorption energies by a mean of 0.04 eV (1% of their mean size) and at most 0.11 eV. In one more the two cells' lowest sites were unlike structures, 1.1 eV apart."], "meanings": "An adsorption energy is from the clean slab and the free atom, and is negative where the atom binds. A barrier for hopping is the highest saddle on the lowest route that was found from the adatom's lowest site to a copy of it, less that site's energy. A structure counts as rearranged, and not as a site, if an atom of the slab has left its place, or if the adatom lies over 2 Å below where it would touch the slab from above (by covalent radii).", "energies_eV": {"barrier for hopping, in the easiest direction": {"r²SCAN+rVV10": 0.597, "PBEsol": 0.585, "RPBE": 0.561}, "adsorption energy": {"r²SCAN+rVV10": -8.216, "PBEsol": -8.725, "RPBE": -7.375}}, "agreement_between_methods": ["The barrier for hopping spans 0.036 eV among these 3 methods, or 6% of their mean size.", "The adsorption energy spans 1.350 eV among these 3 methods, or 17% of their mean size.", "They agree on the sign of each energy that more than one of them gives."], "rates_per_second": {"about": "At 25, 100, 250 and 400 °C, for crossing one copy of that saddle from the site that its barrier counts from, by transition-state theory with no tunnelling or recrossing. Every method takes r²SCAN+rVV10's prefactors, which treat the adatom alone, on a held slab, as a quantum harmonic oscillator. The prefactors haven't been checked against measurements, and an error of 0.1 eV in a barrier changes a rate 49-fold at 25 °C and 5.6-fold at 400 °C.", "hopping, in the easiest direction": {"prefactor": "2.3e12, 2.3e12, 2.3e12, 2.3e12 (from vibrations of 2.8, 2.8 and 6.0 THz at the site, and 3.6 and 5.9 THz across the saddle)", "r²SCAN+rVV10": "1.9e2, 2.0e4, 4.1e6, 7.8e7", "PBEsol": "3.0e2, 2.9e4, 5.3e6, 9.6e7", "RPBE": "7.6e2, 6.1e4, 9.1e6, 1.5e8", "fastest_over_slowest": "4.1, 3.1, 2.2, 1.9"}}, "routes_in_r²SCAN+rVV10": {"barrier for hopping, in the easiest direction": "Routes of this height span the whole plane. On the corrected potential one of them has 2 moves, of 1.6 and 1.6 Å, and advances by (1.4, 2.4) Å."}, "sites_and_saddles_in_r²SCAN+rVV10": {"lowest site": {"place": "an hcp hollow (above an atom of the second layer)", "nearest_neighbours_A": "3 Os at 2.45", "height_over_the_clean_slab's_outermost_atom_A": 1.87, "most_displaced_atom_of_the_slab": "Os, by 0.12 Å", "adatom's_Bader_charge_e": 0.97, "adatom's_Hirshfeld_moment_muB": 0.0, "change_in_the_work_function_eV": -1.05, "atoms_around_the_adatom_A": "Ta 0.00 0.00 0.00; Os -1.45 -0.84 -1.79; Os 1.45 -0.84 -1.79; Os 0.00 1.68 -1.79; Os -2.75 1.59 -1.86; Os 2.75 1.59 -1.85; Os 0.00 -3.18 -1.85; Os 0.00 0.00 -3.97"}, "saddle of the hop": {"energy_over_the_lowest_site_eV": 0.597, "place": "0.2 Å from a bridge", "nearest_neighbours_A": "2 Os at 2.38, 1 Os at 2.79", "height_over_the_clean_slab's_outermost_atom_A": 1.88, "most_displaced_atom_of_the_slab": "Os, by 0.14 Å", "adatom's_Bader_charge_e": 0.95, "adatom's_Hirshfeld_moment_muB": 0.0, "change_in_the_work_function_eV": -1.04, "adatom's_rough_share_of_the_motion_along_the_path": 0.93, "atoms_around_the_adatom_A": "Ta 0.00 0.00 0.00; Os -1.50 0.16 -1.84; Os 1.50 0.16 -1.84; Os 0.00 -2.16 -1.76; Os 0.00 2.56 -1.81; Os -2.75 -2.20 -1.87; Os 2.75 -2.20 -1.87; Os 0.00 0.97 -3.97"}, "other site 1": {"energy_over_the_lowest_site_eV": 0.436, "place": "an fcc hollow (above no atom of the second layer)", "nearest_neighbours_A": "3 Os at 2.45", "height_over_the_clean_slab's_outermost_atom_A": 1.9, "most_displaced_atom_of_the_slab": "Os, by 0.10 Å", "adatom's_Bader_charge_e": 0.98, "adatom's_Hirshfeld_moment_muB": 0.0, "change_in_the_work_function_eV": -1.05, "atoms_around_the_adatom_A": "Ta 0.00 0.00 0.00; Os 1.42 0.82 -1.82; Os 0.00 -1.64 -1.82; Os -1.42 0.82 -1.82; Os 0.00 3.18 -1.89; Os 2.75 -1.59 -1.89; Os -2.75 -1.59 -1.89"}}, "clean_surface": {"work_function_eV": {"r²SCAN+rVV10": 5.48, "PBEsol": 5.47, "RPBE": 5.2}, "top_layer's_d_band_centre_from_the_Fermi_level_eV": {"r²SCAN+rVV10": {"Os": -1.7}}}, "free_atom": {"moment_muB": {"r²SCAN+rVV10": 3.0, "PBEsol": 3.0, "RPBE": 3.0}}, "run_times": ["r²SCAN+rVV10 relaxation of a bulk metal in the DFT code (2 atoms): 18 s on 8 vCPUs (AMD EPYC).", "r²SCAN+rVV10 relaxation of a clean slab (64 atoms): 483 s on 16 vCPUs (AMD EPYC).", "search for sites and paths on the learned potential PET-MAD-S v1.6.0 (65 atoms): 171 s on 8 vCPUs (Intel Xeon).", "r²SCAN+rVV10 single points that steer the search in the DFT code, 2 runs (65 atoms): 18 to 23 s each on one H100.", "search for sites and paths on the learned potential PET-OMat-S v1.0.0, corrected to the DFT points so far, 3 runs (65 atoms): 77 to 185 s each on 8 vCPUs (AMD EPYC).", "r²SCAN+rVV10 points that settle a minimum, and its search for lower states, in the DFT code, 2 runs (65 atoms): 42 to 47 s each on one H100.", "r²SCAN+rVV10 points that settle a saddle, and its search for lower states, in the DFT code (65 atoms): 60 s on one H100.", "r²SCAN+rVV10 single point of a clean slab, with the search for lower states, in the DFT code (64 atoms): 1,715 s on 16 vCPUs (Intel Xeon).", "r²SCAN+rVV10 states of a free atom in the DFT code (1 atoms): 64 s on 8 vCPUs (AMD EPYC).", "r²SCAN+rVV10 single points for the adatom's vibrations in the DFT code, 2 runs (65 atoms): 24 to 25 s each on one H100.", "PBEsol relaxation of a bulk metal in the DFT code (2 atoms): 9 s on 8 vCPUs (AMD EPYC).", "PBEsol relaxation of a clean slab, 2 runs (64 atoms): 23 to 319 s each on 16 vCPUs (AMD EPYC).", "PBEsol single point of a clean slab, with the search for lower states, in the DFT code (64 atoms): 318 s on 16 vCPUs (AMD EPYC).", "PBEsol states of a free atom in the DFT code (1 atoms): 16 s on 8 vCPUs (AMD EPYC).", "PBEsol points that settle a minimum, and its search for lower states, in the DFT code (65 atoms): 27 s on one H100.", "PBEsol points that settle a saddle, and its search for lower states, in the DFT code (65 atoms): 48 s on one H100.", "RPBE relaxation of a bulk metal in the DFT code (2 atoms): 9 s on 8 vCPUs (AMD EPYC).", "RPBE relaxation of a clean slab, 2 runs (64 atoms): 32 to 323 s each on 16 vCPUs (AMD EPYC).", "RPBE single point of a clean slab, with the search for lower states, in the DFT code (64 atoms): 361 s on 16 vCPUs (AMD EPYC).", "RPBE states of a free atom in the DFT code (1 atoms): 17 s on 8 vCPUs (AMD EPYC).", "RPBE points that settle a minimum, and its search for lower states, in the DFT code (65 atoms): 28 s on one H100.", "RPBE points that settle a saddle, and its search for lower states, in the DFT code (65 atoms): 29 s on one H100."]}